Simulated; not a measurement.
{"formula": "Tl3Cu2CdF9", "space_group": "C2", "property": "relaxed structure and formation energy", "method": {"name": "r²SCAN+U (U = 3 eV on Cu)", "program": "our DFT code", "known_error": "On oxides, oxysalts and halides of mono- and divalent Cu in our tests, each left out of the fit of its elements' energies, it missed measured formation enthalpies by 0.02 eV per atom on average. Its competing phases and elements may have used any of our builds. Put on one zero, their energies agreed within 0.13 meV per atom in nine of ten, but about one magnetic run in fifty ended in another state."}, "notes": ["A learned potential took the relaxation's first steps, and DFT finished it. No distortion of lower symmetry was looked for, except any that an order of spins or orbitals brings, so the crystal may be unstable against one.", "The values with spin–orbit coupling rest on a further run, with no atom moved and the spins started along c. All the others leave it out. In our tests on six compounds, our DFT code and VASP differed by 0.01 eV per atom on average in the coupling's effect on the formation energy.", "The hull is built from a list of measured and predicted phases of these elements, in the same method. Most of those were relaxed by a learned potential and then loosely by DFT, which in a few left the potential's cell as it was.", "The energies of the metals with a U, and of O₂, F₂ and Cl₂, each have a shift that is fitted to measured formation enthalpies.", "A label such as Tl1 counts that element's sites, in the structure's order.", "The formation energy is relative to hcp Tl, Cu's fitted energy, hcp Cd and F₂'s fitted energy.", "Our list of phases has no other structure of this formula, so none was compared.", "Its gap is called direct or indirect in the zone of the magnetic cell, which is twice as large as the crystal's primitive cell and folds its bands.", "In our tests on five chlorides and bromides, the gap in r²SCAN with a U was up to 1.5 eV too narrow. We have tested no fluoride, whose gap may be several eV too narrow.", "r²SCAN+U can choose the wrong magnetic order, or give one to a crystal that really has none.", "Where Cu is beyond divalent, the gap and the moments can be false: r²SCAN with a U gave both to LaCuO₃, whose films are paramagnetic metals (Wang et al., arXiv:2504.07369, 2025).", "With a U, an order of the d orbitals can distort a crystal far more than it really does."], "caution": "Some of these results are doubtful; see the notes after them.", "values": {"formation_energy_eV_per_atom": -2.041, "energy_above_hull_meV_per_atom": 9, "band_gap_eV": 2.53, "gap_is_direct": false, "least_direct_gap_eV": 2.55, "density_g_per_cm3": 7.54, "volume_Å3_per_atom": 15.03, "magnetic_order": "antiferromagnetic", "kind_of_order_is_decided_in_this_method": true, "net_moment_μB_per_formula_unit": 0.0, "formation_energy_with_spin_orbit_eV_per_atom": -2.001, "band_gap_with_spin_orbit_eV": 2.52, "dimensions_of_bonding": 3, "is_polar": true, "nearest_neighbours_Å": {"Cu–F": 1.9, "Cd–F": 2.19, "Tl–F": 2.76}, "neighbours": {"Tl1": "12 F at 2.84 to 3.05 Å [TlF₁₂ cuboctahedron]", "Tl2": "12 F at 2.76 to 3.13 Å [TlF₁₂ cuboctahedron]", "Cu": "6 F at 1.90 to 2.39 Å [CuF₆ octahedron, uneven bonds]", "Cd": "6 F (2 at 2.19, 2 at 2.23 and 2 at 2.26 Å) [CdF₆ octahedron, angles 86 to 93°]", "F1": "2 Cu at 1.99 Å (175° apart) and 4 Tl (1 at 2.99, 2 at 3.00 and 1 at 3.05 Å)", "F2 and F4": "1 Cu at 1.95 to 2.18 Å, 1 Cd at 2.19 to 2.23 Å (Cu–F–Cd 177 to 178°) and 4 Tl at 2.84 to 3.09 Å", "F3": "1 Cu at 1.93 Å, 1 Cd at 2.26 Å (Cu–F–Cd 179°) and 4 Tl at 2.96 to 3.07 Å", "F5": "2 Cu at 1.90 and 2.39 Å (173° apart) and 4 Tl at 2.76 to 3.13 Å"}, "shortest_distances_of_other_pairs_Å": {"Tl–Cu": 3.56, "Tl–Cd": 3.65, "Cu–Cu": 3.98}, "lowest_mixture_of_other_formulas": [{"formula": "Tl2CuF4", "space_group": "Cmce", "share_of_atoms": 0.467, "formation_energy_eV_per_atom": -1.934, "structure_is_from": "our own calculations"}, {"formula": "TlCuF3", "space_group": "I4/mcm", "share_of_atoms": 0.333, "formation_energy_eV_per_atom": -1.937, "structure_is_from": "our own calculations"}, {"formula": "CdF2", "space_group": "Fm-3m", "share_of_atoms": 0.2, "formation_energy_eV_per_atom": -2.509, "structure_is_from": "the Materials Project"}], "energy_above_that_mixture_meV_per_atom": 9}, "structure": {"cell": {"a": 10.188, "b": 6.043, "c": 7.327, "beta": 92.11}, "sites": [["Tl", "2a", 0, 0, 0], ["Tl", "4c", 0.1682, 0.5248, 0.6734], ["Cu", "4c", 0.1614, 0.5105, 0.1612], ["Cd", "2b", 0, 0.0309, 0.5], ["F", "2a", 0, 0.4956, 0], ["F", "4c", 0.0782, 0.7731, 0.3248], ["F", "4c", 0.0872, 0.2883, 0.3161], ["F", "4c", 0.1806, 0.0143, 0.6805], ["F", "4c", 0.2376, 0.7193, 0.0031]], "relaxed_in": "r²SCAN+U (U = 3 eV on Cu)", "before_relaxation": {"source": "a calculated one from the Alexandria database", "space_group": "P-3m1", "cell": {"a": 6.017, "c": 7.396}, "sites": [["Tl", "1a", 0, 0, 0], ["Tl", "2d", "1/3", "2/3", 0.3296], ["Cu", "2d", "1/3", "2/3", 0.8454], ["Cd", "1b", 0, 0, 0.5], ["F", "3e", 0.5, 0, 0], ["F", "6i", 0.1744, 0.8256, 0.6814]]}}, "notes_on_the_results": {"notes": ["The crystal's relaxation began in space group P-3m1 with 15 atoms in the primitive cell, and didn't keep that symmetry.", "Through its 12 F, Tl1 shares faces with 6 Tl, 6 Cu and 2 Cd, and corners with 12 Tl. Through its 12 F, Tl2 shares faces with 6 Tl, 5 Cu and 3 Cd, and corners with 12 Tl. Through its 6 F, Cu shares faces with 8 Tl, and corners with 3 Cu (Cu–F–Cu 173 to 175°) and 3 Cd. Through its 6 F, Cd shares faces with 8 Tl, and corners with 6 Cu.", "Occupations of the d shells' natural orbitals, out of 1 for each spin, with U = 3 eV on Cu: Cu, majority 1.00 × 3, 0.99 × 2 and minority 1.00 × 3, 0.99, 0.21.", "The electrons with a U may settle in several states, and this is the lowest that a search found in this cell. The orbitals with a U have less symmetry than the starting structure, and the atoms were free to follow."]}, "run_times": {"relaxation_and_ground_state": ["The learned potential PET-MAD, first guess at the structure, which DFT may not use (15 atoms): 14 s on 4 vCPUs (Intel Xeon).", "Our DFT code, r²SCAN+U single point (15 atoms, 4×4×4 k-mesh, spin-polarised): 40 s on 4 vCPUs (Intel Xeon).", "Our DFT code, r²SCAN+U search for the lowest filling of the orbitals, 3 runs (spin-polarised, light settings): from 32 s to 5.2 min (both of those: 15 atoms, 18 k-points) on 4 vCPUs (Intel Xeon), summing to 6.8 min.", "Our DFT code, r²SCAN+U single point, 12 runs (15 atoms): from 6 s (48 k-points, light settings) to 74 s (4×4×4 k-mesh, spin-polarised) on 4 vCPUs, summing to 8.2 min.", "Our DFT code, r²SCAN+U single point, 10 runs (spin-polarised, light settings): from 13 s (30 atoms, 24 k-points) to 22 s (30 atoms, 25 k-points) on 16 vCPUs (Intel Xeon), summing to 2.9 min.", "Our DFT code, r²SCAN+U relaxation, 4 runs (spin-polarised): from 32 s (15 atoms, 48 k-points, 9 steps) to 2.5 min (30 atoms, 90 k-points, 6 steps) on 16 vCPUs (Intel Xeon), summing to 4.2 min.", "Our DFT code, r²SCAN+U single point with band energies, 3 runs (30 atoms, spin-polarised): from 36 s (18 k-points, bands at 13 k-points) to 3.0 min (90 k-points, bands at 73 k-points) on 16 vCPUs (Intel Xeon), summing to 4.6 min.", "Our DFT code, r²SCAN+U+SOC single point with band energies (30 atoms, 18 k-points, bands at 13 k-points): 62 s on 16 vCPUs (Intel Xeon).", "Together these used 4.5 vCPU-hours."]}}